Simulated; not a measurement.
{"formula": "Sc3Ni3Zn8", "space_group": "Immm", "property": "relaxed structure and formation energy", "method": {"name": "r²SCAN", "program": "dft", "known_error": "On alloys and other crystals with few anions or none in our tests, it missed measured formation enthalpies by 0.05 eV per atom and volumes by 1.5% on average. Its competing phases and elements may have used any of our builds. Put on one zero, their energies agreed within 0.13 meV per atom in nine of ten, but about one magnetic run in fifty ended in another state."}, "notes": ["A learned potential took the relaxation's first steps, and DFT finished it. No distortion of lower symmetry was looked for, except any that an order of spins or orbitals brings, so the crystal may be unstable against one.", "The hull is built from a list of measured and predicted phases of these elements, in the same method. Most of those were relaxed by a learned potential and then loosely by DFT, which in a few left the potential's cell as it was.", "In our tests the cohesive energies of 22 transition metals missed by 0.4 eV per atom on average, and a compound carries its elements' errors in proportion.", "The states at the Fermi level are averaged over about 0.1 eV.", "A label such as Sc1 counts that element's sites, in the structure's order.", "The formation energy is relative to hcp Sc (ferromagnetic in r²SCAN, unlike the real metal; the moments lower that metal by about 40 meV per Sc atom), ferromagnetic fcc Ni and hcp Zn.", "Our list of phases has no other structure of this formula, so none was compared."], "structure": {"cell": {"a": 4.099, "b": 8.789, "c": 11.737}, "sites": [["Sc", "2a", 0, 0, 0], ["Sc", "4i", 0, 0, 0.3195], ["Ni", "2d", 0.5, 0, 0.5], ["Ni", "4h", 0, 0.1876, 0.5], ["Zn", "8l", 0, 0.2816, 0.1201], ["Zn", "8l", 0, 0.361, 0.3344]], "relaxed_in": "r²SCAN", "before_relaxation": {"source": "a calculated one from the Alexandria database", "space_group": "Immm", "cell": {"a": 4.204, "b": 9.004, "c": 11.537}, "sites": [["Sc", "2a", 0, 0, 0], ["Sc", "4i", 0, 0, 0.3067], ["Ni", "2d", 0.5, 0, 0.5], ["Ni", "4h", 0, 0.1627, 0.5], ["Zn", "8l", 0, 0.284, 0.1246], ["Zn", "8l", 0, 0.3623, 0.3482]]}}, "values": {"formation_energy_eV_per_atom": -0.332, "energy_above_hull_meV_per_atom": 52, "cohesive_energy_eV_per_atom": 3.03, "band_gap_eV": 0.0, "states_at_fermi_level_per_eV_per_atom": 0.53, "unenhanced_sommerfeld_coefficient_mJ_per_K2_per_mol_of_atoms": 1.25, "density_g_per_cm3": 6.55, "volume_Å3_per_atom": 15.1, "magnetic_order": "none", "dimensions_of_bonding": 3, "is_polar": false, "nearest_neighbours_Å": {"Ni–Zn": 2.38, "Zn–Zn": 2.44, "Sc–Ni": 2.68, "Sc–Zn": 2.85}, "neighbours": {"Sc1": "12 Zn (4 at 2.85 and 8 at 3.08 Å)", "Sc2": "4 Ni (2 at 2.68 and 2 at 2.95 Å) and 12 Zn at 2.90 to 3.41 Å", "Ni1": "4 Zn at 2.38 Å, 4 Ni at 2.63 Å and 4 Sc at 2.95 Å", "Ni2": "6 Zn (2 at 2.47 and 4 at 2.50 Å), 2 Ni at 2.63 Å and 2 Sc at 2.68 Å", "Zn1": "3 Ni (1 at 2.38 and 2 at 2.50 Å), 4 Zn (2 at 2.46, 1 at 2.61 and 1 at 2.82 Å) and 4 Sc (1 at 2.85, 2 at 2.90 and 1 at 3.41 Å)", "Zn2": "4 Zn (1 at 2.44, 2 at 2.46 and 1 at 2.61 Å), 1 Ni at 2.47 Å and 5 Sc (2 at 2.99, 2 at 3.08 and 1 at 3.18 Å)"}, "shortest_distances_of_other_pairs_Å": {"Sc–Sc": 3.75}, "lowest_mixture_of_other_formulas": [{"formula": "ScNi2Zn3", "space_group": "Imm2", "share_of_atoms": 0.5, "formation_energy_eV_per_atom": -0.379, "structure_is_from": "our own calculations"}, {"formula": "ScZn3", "space_group": "Pnma", "share_of_atoms": 0.333, "formation_energy_eV_per_atom": -0.359, "structure_is_by_analogy": true}, {"formula": "Sc2Ni2Zn3", "space_group": "C2/m", "share_of_atoms": 0.167, "formation_energy_eV_per_atom": -0.447, "structure_is_by_analogy": true}], "energy_above_that_mixture_meV_per_atom": 52}, "notes_on_the_results": {"notes": ["No lower state came from starting with parallel or opposed spins."]}, "run_times": {"relaxation_and_ground_state": ["The learned potential PET-OMat, first guess at the structure, which DFT may not use (14 atoms): 8 s on 4 vCPUs (Intel Xeon).", "r²SCAN single point, 7 runs (14 atoms): from 8 s (144 k-points, light settings) to 15 s (144 k-points, spin-polarised, light settings) on 4 vCPUs (AMD EPYC), summing to 81 s.", "r²SCAN single point, 4 runs: from 10 s (14 atoms, 432 k-points) to 42 s (28 atoms, 96 k-points, spin-polarised, light settings) on 16 vCPUs, summing to 97 s.", "r²SCAN relaxation (14 atoms, 192 k-points, 8 steps): 21 s on 16 vCPUs (Intel Xeon).", "r²SCAN single point with band energies (14 atoms, 288 k-points, bands at 193 k-points): 17 s on 16 vCPUs (AMD EPYC).", "Together these used 42 vCPU-minutes."]}}